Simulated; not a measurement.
{"formula": "Sr3CaGe2", "space_group": "Ibam", "property": "band gap", "method": {"name": "HSE06, without phonons or spin–orbit coupling, but for the values that name the coupling", "program": "dft", "known_error": "In our tests on 27 semiconductors to which it gave under 1 eV, HSE06 missed the measured gap by 0.2 eV on average."}, "notes": ["Coordinates of k are in the reciprocal axes of the conventional cell."], "values": {"band_gap_eV": 0.76, "gap_type": "indirect", "valence_top_at": "Γ", "conduction_bottom_at": "zone-boundary point k = (0, 1, 0)", "least_direct_gap_eV": 0.82, "least_direct_gap_at": "Γ", "band_gap_with_spin_orbit_eV": 0.76}, "structure": {"cell": {"a": 7.453, "b": 15.444, "c": 7.129}, "sites": [["Sr", "4a", 0, 0, 0.25], ["Sr", "8j", 0.1928, 0.3107, 0], ["Ca", "4b", 0.5, 0, 0.25], ["Ge", "8j", 0.2313, 0.6135, 0]], "relaxed_in": "r²SCAN", "starting_structure": "a calculated one from the Alexandria database"}, "ground_state": {"method": "r²SCAN", "program": "dft", "energy_above_hull_meV_per_atom": 68, "band_gap_eV": 0.61, "magnetic_order": "none"}, "notes_on_the_results": {"notes": ["Spin–orbit coupling doesn't change the gap in r²SCAN on this structure, and so is taken not to change HSE06's."]}, "run_times": {"this_property": ["HSE06 single point with band energies (12 atoms, 48 k-points, bands at 3 k-points): 30 s on 16 vCPUs (AMD EPYC).", "r²SCAN+SOC single point with band energies (12 atoms, 36 k-points, with a search for the band edges over many further k-points): 19 s on 16 vCPUs (AMD EPYC).", "Together these used 13 vCPU-minutes.", "Of these, the runs added for a study of the band edges with spin–orbit coupling (methods run: r²SCAN+SOC) used 5.1 vCPU-minutes.", "A calculation may also rest on runs that weren't added for it."]}}